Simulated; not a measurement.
{"subject": "Diffusion of one Hf adatom at an A step (with a square microfacet) of Cu(111)", "series": ["Adatoms at an A step (with a square microfacet) of Cu(111), in which the adatom changes", "Hf adatoms at an A step (with a square microfacet) of metals' close-packed faces, in which the substrate's metal changes"], "substrate": "The cell has Cu₈₀ and one adatom, in 10.07 × 10.38 Å at 90°, and is 23.7 Å high. It was cut from the fcc crystal (a = 3.561 Å in r²SCAN+rVV10), with close-packed rows along x, and its lowest 40 atoms are held. The slab is the vicinal (3 2 2) face, whose straight steps have no kinks and lie only four or five rows apart. The clean slab was relaxed in each semilocal method, also from one random shake, which found nothing lower by over 0.02 eV. No other reconstruction was tried, whatever the real face does.", "method": {"r²SCAN+rVV10": "Plane-wave PAW in the DFT code, with a cutoff of 450 eV (the middle of a smooth one), 3 × 3 k-points centred on Γ, Gaussian smearing of 0.15 eV extrapolated to zero, and a dipole correction. Spin is collinear, with a free moment. Each site and saddle is converged to 0.03 eV/Å on DFT's own forces, and each saddle's DFT curvature along its path is negative or nearly zero, unless a doubt says otherwise. Forces had an SCF tolerance of 1e-6 eV an atom, which is looser than the default. Each energy had the default, and the program's search for lower electronic states.", "PBEsol": "Converged in the same way at its own lattice constant (+0.1%), with a cutoff of 420 eV. Its points began at r²SCAN+rVV10's, and it had no search of its own for other sites or paths.", "RPBE": "Converged in the same way at its own lattice constant (+3.2%), with a cutoff of 420 eV. Its points began at r²SCAN+rVV10's, and it had no search of its own for other sites or paths.", "search": "The learned potential PET-MAD-S v1.6.0 and then PET-OMAD-S v1.0.0, corrected to this case's 62 r²SCAN+rVV10 points, proposed the structures. From 17 unlike places it found 5 sites and traced 5 paths between sites, and 2 exchanges with one surface atom, of which DFT followed the lowest if it came within about 0.6 eV of the hops. Every energy here is DFT's, but which sites a saddle joins, and the stability of each point in other directions, rest on that corrected potential.", "left_out": "The energies have no zero-point or thermal part, and no spin–orbit coupling. The cell is neutral, and the surface has no defects but those named."}, "known_errors": ["Against 5 measured barriers along steps, r²SCAN+rVV10's median error is 35% (0.27 eV), and against 10 measured Ehrlich–Schwoebel barriers it is 0.15 eV (120% of their mean size), with 0.68 eV the worst. PBEsol's are 39% and 136%, and RPBE's 30% and 98%. Always guessing the median measured value would err by 18% and 0.05 eV (44%), so both miss our marks. It was noticed afterwards that one measured descent probably counts from a trap at the step's brink. Counted so, r²SCAN+rVV10's median error falls to 0.10 eV (85%), which still misses. Real steps have kinks, at which descent can be easier. On flat faces, mostly of metals, r²SCAN+rVV10's barriers have a median error of 26% against 87 measurements, which misses our mark of 20%.", "Against 26 measured adsorption energies of metal atoms, nearly all on metals, r²SCAN+rVV10's median error is 26% (0.53 eV; always guessing the measured median gives 15%), and it binds too strongly in 21. That misses our mark of 10%.", "A harder search from other starts, begun on another potential, was made for 7 random cases of this sort (1 slower one had not ended, and may do worse). It changed none of 27 barriers by over 0.03 eV, and 1 more had a value in only one of the searches. Rearranged structures are only met by chance, and it met one over 0.1 eV below the usual search's lowest in none of those cases.", "In 4 random cases at steps, one more layer with a finer k-mesh and more vacuum changed barriers by a mean of 0.02 eV (4% of their mean size) and at most 0.05 eV, and adsorption energies by a mean of 0.01 eV (1% or less of their mean size) and at most 0.01 eV. It changed one case's Ehrlich–Schwoebel barriers by more, from +0.09 to -0.06 eV by a hop, and from -0.07 to -0.16 by exchange. Wider terraces weren't tried. "], "meanings": "An adsorption energy is from the clean slab and the free atom, and is negative where the atom binds. The terrace's hop runs along the step, between the first and second rows behind the edge's own. A barrier for descending counts from the lowest site at the brink, or from the terrace's if the brink has none. An Ehrlich–Schwoebel barrier is the descent's saddle less that of the terrace's hop. In an exchange the adatom takes the place of an atom of the edge, and pushes it out to the step's foot. Exchange on the terrace and along the foot isn't covered, though on some (100) faces it is the terrace's easier move.", "doubts": ["Some of these results are doubtful; see the notes after them."], "energies_eV": {"barrier for hopping on the terrace": {"r²SCAN+rVV10": 0.058, "PBEsol": 0.062, "RPBE": 0.059}, "barrier for hopping along the step's foot": {"r²SCAN+rVV10": 0.247, "PBEsol": 0.261, "RPBE": 0.259}, "barrier for descending by a hop": {"r²SCAN+rVV10": 1.038, "PBEsol": 1.098, "RPBE": 0.98}, "barrier for descending by exchange": {"r²SCAN+rVV10": 0.01, "PBEsol": 0.02, "RPBE": 0.0}, "adsorption energy at the step's foot": {"r²SCAN+rVV10": -5.68, "PBEsol": -6.125, "RPBE": -4.693}, "adsorption energy in the rearranged structure": {"r²SCAN+rVV10": -6.116}}, "agreement_between_methods": ["The barrier for hopping along the step's foot spans 0.014 eV among these 3 methods, or 5% of their mean size.", "The adsorption energy at the step's foot spans 1.432 eV among these 3 methods, or 26% of their mean size.", "Of descent by a hop and descent by exchange, descent by exchange is lower in r²SCAN+rVV10, PBEsol and RPBE.", "They agree on the sign of each energy that more than one of them gives."], "rates_per_second": {"about": "At 25, 100, 250 and 400 °C, for crossing one copy of that saddle from the site that its barrier counts from, by transition-state theory with no tunnelling or recrossing. Every method takes r²SCAN+rVV10's prefactors, which treat the adatom alone, on a held slab, as a quantum harmonic oscillator. The prefactors haven't been checked against measurements, and an error of 0.1 eV in a barrier changes a rate 49-fold at 25 °C and 5.6-fold at 400 °C.", "hopping on the terrace": {"prefactor": "1.4e12, 1.4e12, 1.4e12, 1.4e12 (from vibrations of 1.3, 2.3 and 4.4 THz at the site, and 2.2 and 4.4 THz across the saddle)", "note": "The barrier is under 3 kT from 25 °C in r²SCAN+rVV10, PBEsol and RPBE. The motion is then no longer by separate hops, and the rate is only a scale.", "r²SCAN+rVV10": "1.5e11, 2.3e11, 3.9e11, 5.2e11", "PBEsol": "1.3e11, 2.1e11, 3.6e11, 4.8e11", "RPBE": "1.4e11, 2.3e11, 3.8e11, 5.1e11", "fastest_over_slowest": "1.2, 1.1, 1.1, 1.1"}, "hopping along the step's foot": {"prefactor": "1.9e12, 1.9e12, 1.9e12, 1.9e12 (from vibrations of 1.9, 2.9 and 3.9 THz at the site, and 2.8 and 4.1 THz across the saddle)", "r²SCAN+rVV10": "1.3e8, 8.7e8, 7.8e9, 2.7e10", "PBEsol": "7.3e7, 5.6e8, 5.7e9, 2.1e10", "RPBE": "7.9e7, 6.0e8, 6.0e9, 2.2e10", "fastest_over_slowest": "1.7, 1.5, 1.4, 1.3"}, "descending by a hop": {"prefactor": "1.9e12, 1.9e12, 1.9e12, 1.9e12 (from vibrations of 1.5, 2.4 and 4.3 THz at the site, and 2.2 and 3.6 THz across the saddle)", "r²SCAN+rVV10": "5.4e-6, 1.8e-2, 1.9e2, 3.2e4", "PBEsol": "5.2e-7, 2.8e-3, 5.0e1, 1.1e4", "RPBE": "5.1e-5, 1.1e-1, 6.8e2, 8.7e4", "fastest_over_slowest": "99, 39, 14, 7.6"}, "descending by exchange": {"prefactor": "1.4e12, 1.4e12, 1.4e12, 1.4e12 (assumed to be that for hopping on the terrace, so these rates may be tenfold off or more)", "note": "The barrier is under 3 kT from 25 °C in r²SCAN+rVV10, PBEsol and RPBE. The motion is then no longer by separate hops, and the rate is only a scale.", "r²SCAN+rVV10": "9.6e11, 1.0e12, 1.1e12, 1.2e12", "PBEsol": "6.5e11, 7.6e11, 9.1e11, 1.0e12", "RPBE": "1.4e12, 1.4e12, 1.4e12, 1.4e12", "fastest_over_slowest": "2.2, 1.9, 1.6, 1.4"}}, "sites_and_saddles_in_r²SCAN+rVV10": {"terrace site": {"nearest_neighbours_A": "2 Cu at 2.40, 1 Cu at 2.60, 1 Cu at 2.78", "distance_beyond_the_edge's_row_A": -4.45, "height_over_the_edge's_row_A": 1.89, "most_displaced_atom_of_the_slab": "Cu, by 0.19 Å", "adatom's_Bader_charge_e": 1.13, "adatom's_Hirshfeld_moment_muB": 0.0, "change_in_the_work_function_eV": -0.93, "atoms_around_the_adatom_A": "Hf 0.00 0.00 0.00; Cu 1.39 -0.58 -1.87; Cu -1.40 -0.58 -1.86; Cu -0.01 1.57 -2.07; Cu -0.01 -2.52 -1.18; Cu 2.50 1.58 -2.12; Cu -2.52 1.58 -2.11; Cu 2.52 -2.64 -1.27; Cu -2.53 -2.64 -1.27; Cu -0.01 -0.24 -3.92"}, "saddle on the terrace": {"energy_over_the_terrace_site_eV": 0.058, "nearest_neighbours_A": "1 Cu at 2.39, 1 Cu at 2.44, 1 Cu at 2.52", "distance_beyond_the_edge's_row_A": -3.51, "height_over_the_edge's_row_A": 1.9, "most_displaced_atom_of_the_slab": "Cu, by 0.19 Å", "adatom's_Bader_charge_e": 1.11, "adatom's_Hirshfeld_moment_muB": 0.0, "change_in_the_work_function_eV": -0.99, "adatom's_rough_share_of_the_motion_along_the_path": 0.77, "atoms_around_the_adatom_A": "Hf 0.00 0.00 0.00; Cu -1.05 0.43 -2.10; Cu 0.35 -1.85 -1.55; Cu 1.58 0.37 -1.92; Cu -2.13 -1.65 -1.37; Cu 0.30 2.47 -2.25; Cu 2.82 -1.72 -1.46; Cu -3.49 0.40 -1.93; Cu -0.95 -1.47 -3.68; Cu -2.25 2.53 -2.34; Cu -0.95 -3.84 -1.16; Cu 0.31 0.68 -4.11"}, "site at the brink": {"energy_over_the_terrace_site_eV": 0.158, "nearest_neighbours_A": "1 Cu at 2.40, 1 Cu at 2.43, 1 Cu at 2.58, 1 Cu at 2.77", "distance_beyond_the_edge's_row_A": -1.08, "height_over_the_edge's_row_A": 1.84, "most_displaced_atom_of_the_slab": "Cu, by 0.32 Å", "adatom's_Bader_charge_e": 1.09, "adatom's_Hirshfeld_moment_muB": 0.0, "change_in_the_work_function_eV": -1.02, "atoms_around_the_adatom_A": "Hf 0.00 0.00 0.00; Cu -0.88 0.79 -2.09; Cu 0.54 -1.73 -1.62; Cu 1.66 0.64 -1.87; Cu -1.94 -1.33 -1.46; Cu 2.96 -1.40 -1.53; Cu 0.45 2.78 -2.32; Cu -3.33 0.68 -1.91; Cu -0.81 -1.23 -3.67"}, "saddle of the descent by a hop": {"energy_over_the_terrace_site_eV": 1.196, "nearest_neighbours_A": "2 Cu at 2.41", "distance_beyond_the_edge's_row_A": 0.93, "height_over_the_edge's_row_A": 1.72, "most_displaced_atom_of_the_slab": "Cu, by 0.10 Å", "adatom's_Bader_charge_e": 0.86, "adatom's_Hirshfeld_moment_muB": 0.81, "cell's_moment_muB": 0.9, "change_in_the_work_function_eV": -0.91, "adatom's_rough_share_of_the_motion_along_the_path": 0.87, "atoms_around_the_adatom_A": "Hf 0.00 0.00 0.00; Cu 1.33 0.57 -1.92; Cu -1.35 0.56 -1.92; Cu -0.01 2.64 -2.14; Cu 1.25 -1.38 -3.42; Cu -1.26 -1.38 -3.42; Cu -0.01 0.76 -3.97"}, "saddle of the descent by exchange": {"energy_over_the_terrace_site_eV": 0.168, "nearest_neighbours_A": "1 Cu at 2.41, 1 Cu at 2.46, 1 Cu at 2.49", "distance_beyond_the_edge's_row_A": -0.99, "height_over_the_edge's_row_A": 1.79, "most_displaced_atom_of_the_slab": "Cu, by 0.47 Å", "adatom's_Bader_charge_e": 1.1, "adatom's_Hirshfeld_moment_muB": 0.0, "change_in_the_work_function_eV": -1.0, "adatom's_rough_share_of_the_motion_along_the_path": 0.36, "atoms_around_the_adatom_A": "Hf 0.00 0.00 0.00; Cu -0.11 -1.80 -1.60; Cu 1.21 0.86 -1.97; Cu -1.35 0.82 -1.93; Cu 2.30 -1.23 -1.43; Cu -2.50 -1.25 -1.44; Cu -0.08 2.89 -2.29; Cu 1.16 -1.14 -3.63; Cu -1.33 -1.13 -3.63; Cu -0.08 1.02 -4.06"}, "site at the step's foot": {"nearest_neighbours_A": "1 Cu at 2.52, 2 Cu at 2.53, 2 Cu at 2.62", "distance_beyond_the_edge's_row_A": 2.36, "height_over_the_edge's_row_A": 0.06, "most_displaced_atom_of_the_slab": "Cu, by 0.07 Å", "adatom's_Bader_charge_e": 1.28, "adatom's_Hirshfeld_moment_muB": 0.0, "change_in_the_work_function_eV": -0.58, "atoms_around_the_adatom_A": "Hf 0.00 0.00 0.00; Cu 0.00 -1.82 -1.74; Cu 1.31 0.35 -2.14; Cu -1.31 0.35 -2.14; Cu 1.26 2.25 -0.48; Cu -1.26 2.25 -0.48; Cu 2.50 -1.76 -1.64; Cu -2.50 -1.76 -1.64; Cu 0.00 2.50 -2.60"}, "saddle along the step's foot": {"energy_over_the_terrace_site_eV": -0.909, "nearest_neighbours_A": "1 Cu at 2.40, 1 Cu at 2.54, 2 Cu at 2.60", "distance_beyond_the_edge's_row_A": 2.53, "height_over_the_edge's_row_A": -0.01, "most_displaced_atom_of_the_slab": "Cu, by 0.27 Å", "adatom's_Bader_charge_e": 1.29, "adatom's_Hirshfeld_moment_muB": 0.0, "change_in_the_work_function_eV": -0.55, "adatom's_rough_share_of_the_motion_along_the_path": 0.82, "atoms_around_the_adatom_A": "Hf 0.00 0.00 0.00; Cu 0.00 0.59 -2.32; Cu 0.00 2.49 -0.48; Cu 1.26 -1.60 -1.62; Cu -1.26 -1.60 -1.62; Cu -2.47 0.52 -1.96; Cu 2.47 0.52 -1.96; Cu -2.46 2.43 -0.42; Cu 2.46 2.43 -0.42; Cu 0.00 -3.69 -1.22; Cu -1.27 2.71 -2.57; Cu 1.28 2.71 -2.57; Cu 0.00 -1.28 -3.86"}, "rearranged structure": {"energy_over_the_terrace_site_eV": -1.592, "nearest_neighbours_A": "1 Cu at 2.61, 1 Cu at 2.62, 1 Cu at 2.63, 1 Cu at 2.64, 1 Cu at 2.66, 2 Cu at 2.67, 1 Cu at 2.71", "distance_beyond_the_edge's_row_A": 0.24, "height_over_the_edge's_row_A": 0.25, "most_displaced_atom_of_the_slab": "Cu, by 2.78 Å, with its neighbours 1 Cu at 2.35, 1 Cu at 2.43, 1 Cu at 2.47, 1 Cu at 2.53, 1 Hf at 2.63 Å", "adatom's_Bader_charge_e": 1.46, "adatom's_Hirshfeld_moment_muB": 0.0, "change_in_the_work_function_eV": -0.23, "atoms_around_the_adatom_A": "Hf 0.00 0.00 0.00; Cu -2.58 0.24 -0.28; Cu 0.07 -1.80 -1.89; Cu 1.58 -2.09 0.12; Cu 2.62 0.12 -0.23; Cu -1.20 0.37 -2.35; Cu -1.23 2.29 -0.62; Cu 1.30 2.25 -0.62; Cu 1.30 0.39 -2.34; Cu -2.43 -1.74 -1.80; Cu 2.64 -1.75 -1.95; Cu 0.04 2.54 -2.77"}}, "clean_surface": {"work_function_eV": {"r²SCAN+rVV10": 4.75, "PBEsol": 4.77, "RPBE": 4.43}}, "free_atom": {"moment_muB": {"r²SCAN+rVV10": 2.0, "PBEsol": 2.0, "RPBE": 2.0}}, "notes_on_the_results": {"doubts": ["The search met a structure in which the atom has gone beneath the surface, or displaced or reacted with its atoms, and which is 0.43 eV lower in r²SCAN+rVV10. So any barriers are those of a metastable adatom. In r²SCAN+rVV10 that structure is the exchange's end."]}, "run_times": ["r²SCAN+rVV10 relaxation of a bulk metal in the DFT code (1 atoms): 8 s on 8 vCPUs (AMD EPYC).", "r²SCAN+rVV10 relaxation of a clean slab (80 atoms): 405 s on 16 vCPUs (AMD EPYC).", "search for sites and paths on the learned potential PET-MAD-S v1.6.0 (81 atoms): 405 s on 8 vCPUs (Intel Xeon).", "r²SCAN+rVV10 single points that steer the search in the DFT code, 9 runs (81 atoms): 12 to 23 s each on one H100.", "search for sites and paths on the learned potential PET-OMAD-S v1.0.0, corrected to the DFT points so far, 5 runs (81 atoms): 151 to 370 s each on 8 vCPUs (AMD EPYC, Intel Xeon).", "r²SCAN+rVV10 points that settle a minimum, and its search for lower states, in the DFT code, 5 runs (81 atoms): 40 to 64 s each on one H100.", "r²SCAN+rVV10 points that settle a saddle, and its search for lower states, in the DFT code, 6 runs (81 atoms): 42 to 174 s each on one H100.", "r²SCAN+rVV10 single point of a clean slab, with the search for lower states, in the DFT code (80 atoms): 380 s on 16 vCPUs (AMD EPYC).", "r²SCAN+rVV10 states of a free atom in the DFT code (1 atoms): 61 s on 8 vCPUs (AMD EPYC).", "r²SCAN+rVV10 single points for the adatom's vibrations in the DFT code, 6 runs (81 atoms): 23 to 44 s each on one H100.", "PBEsol relaxation of a bulk metal in the DFT code (1 atoms): 7 s on 8 vCPUs (AMD EPYC).", "PBEsol relaxation of a clean slab, 2 runs (80 atoms): 28 to 211 s each on 16 vCPUs (AMD EPYC).", "PBEsol single point of a clean slab, with the search for lower states, in the DFT code (80 atoms): 246 s on 16 vCPUs (AMD EPYC).", "PBEsol states of a free atom in the DFT code (1 atoms): 22 s on 8 vCPUs (AMD EPYC).", "PBEsol points that settle a minimum, and its search for lower states, in the DFT code, 3 runs (81 atoms): 28 to 30 s each on one H100.", "PBEsol points that settle a saddle, and its search for lower states, in the DFT code, 5 runs (81 atoms): 34 to 57 s each on one H100.", "RPBE relaxation of a bulk metal in the DFT code (1 atoms): 6 s on 8 vCPUs (AMD EPYC).", "RPBE relaxation of a clean slab, 2 runs (80 atoms): 34 to 251 s each on 16 vCPUs (AMD EPYC).", "RPBE single point of a clean slab, with the search for lower states, in the DFT code (80 atoms): 239 s on 16 vCPUs (AMD EPYC).", "RPBE states of a free atom in the DFT code (1 atoms): 27 s on 8 vCPUs (AMD EPYC).", "RPBE points that settle a minimum, and its search for lower states, in the DFT code, 3 runs (81 atoms): 31 to 56 s each on one H100.", "RPBE points that settle a saddle, and its search for lower states, in the DFT code, 5 runs (81 atoms): 36 to 106 s each on one H100."]}